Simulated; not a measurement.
{"formula": "Ni14CuSn", "space_group": "Amm2", "property": "electric field gradients and quadrupole couplings", "method": {"name": "r²SCAN", "program": "our DFT code", "known_error": "In our tests on 74 crystals, none a known magnet or with a U, 83 quadrupole couplings lay typically 10% from the measured ones, but small ones can be far off, and in four salts with nearly degenerate d orbitals Fe's Mössbauer splittings were mostly 1.6 to 3 times too large."}, "notes": ["The gradients are for atoms at rest. Vzz is the tensor's principal value of largest size. A coupling is the size of eQVzz/h, for the isotope's tabulated quadrupole moment Q (Stone, IAEA, INDC(NDS)-0833, 2021). A site's number counts its element's sites in the structure's order.", "Spin–orbit coupling is left out, which can move the gradients at and beside Sn. In our tests it moved some heavy elements' by next to nothing, and Bi's in Bi₂Se₃ by over half.", "The gradients are those of the magnetic state, whose order, uneven filling of the orbitals or slight distortion can give a site a gradient or an asymmetry that the structure's symmetry forbids. Where it makes a site's atoms differ, the largest is given. An NQR line leaves out the hyperfine field of that order, which would split it.", "The remaining notes are on the crystal's structure and ground state.", "r²SCAN can give a metal moments that are too large, or that the real one lacks, and can choose the wrong order."], "caution": "Some of these results are doubtful; see the notes after them.", "structure": {"cell": {"a": 8.209, "b": 5.025, "c": 8.653}, "sites": [["Ni", "2a", 0, 0, 0], ["Ni", "2a", 0, 0, 0.5004], ["Ni", "4c", 0.2415, 0, 0.1642], ["Ni", "4c", 0.2473, 0, 0.6664], ["Ni", "4d", 0, 0.2493, 0.7487], ["Ni", "4e", 0.5, 0.2501, 0.084], ["Ni", "8f", 0.2402, 0.2462, 0.9181], ["Cu", "2b", 0.5, 0, 0.8357], ["Sn", "2b", 0.5, 0, 0.3345]], "relaxed_in": "r²SCAN", "starting_structure": "a calculated one from the Alexandria database"}, "values": {"sites": {"Ni1": {"Vzz_1e21_V_per_m2": 2.18, "asymmetry": 0.33, "isotope": "61Ni", "quadrupole_coupling_size_MHz": 8.53, "highest_NQR_line_MHz": 4.34}, "Ni2": {"Vzz_1e21_V_per_m2": 1.25, "asymmetry": 0.85, "isotope": "61Ni", "quadrupole_coupling_size_MHz": 4.88, "highest_NQR_line_MHz": 2.72}, "Ni3": {"Vzz_1e21_V_per_m2": 0.83, "asymmetry": 0.76, "isotope": "61Ni", "quadrupole_coupling_size_MHz": 3.24, "highest_NQR_line_MHz": 1.77}, "Ni4": {"Vzz_1e21_V_per_m2": -1.39, "asymmetry": 0.17, "isotope": "61Ni", "quadrupole_coupling_size_MHz": 5.46, "highest_NQR_line_MHz": 2.74}, "Ni5": {"Vzz_1e21_V_per_m2": 0.52, "asymmetry": 0.6, "isotope": "61Ni", "quadrupole_coupling_size_MHz": 2.02, "highest_NQR_line_MHz": 1.07}, "Ni6": {"Vzz_1e21_V_per_m2": -1.9, "asymmetry": 0.0, "isotope": "61Ni", "quadrupole_coupling_size_MHz": 7.43, "highest_NQR_line_MHz": 3.71}, "Ni7": {"Vzz_1e21_V_per_m2": -1.51, "asymmetry": 0.67, "isotope": "61Ni", "quadrupole_coupling_size_MHz": 5.91, "highest_NQR_line_MHz": 3.17}, "Cu": {"Vzz_1e21_V_per_m2": 3.57, "asymmetry": 0.57, "Vzz_axis": "along b (towards a neighbouring Sn)", "isotope": "63Cu", "quadrupole_coupling_size_MHz": 19.0, "highest_NQR_line_MHz": 10.0}, "Sn": {"Vzz_1e21_V_per_m2": -4.48, "asymmetry": 0.01}}}, "ground_state": {"method": "r²SCAN", "program": "our DFT code", "energy_above_hull_meV_per_atom": 73, "magnetic_order": "ferromagnetic"}, "notes_on_the_results": {"notes": ["By Löwdin's projections, Cu's d orbitals hold 9.75 electrons, and dxy + dx²−y² − (dxz + dyz)/2 − dz² is +0.04, with z along the axis of Vzz. These counts move charge from anions to cations, so they compare only between sites with like neighbours, and to about 0.03 electron. A positive imbalance makes Vzz more positive, but uneven p orbitals, which aren't counted, often outweigh it.", "The gradient at Ni1, Ni2, Ni3, Ni4, Ni5, Ni6 and Ni7 is less sure than the known error says. In our repeats of gradients over 0.3 × 10²¹ V/m² that passed our other checks, our DFT code's and VASP's sizes differed by over a quarter at 17 of 48 sites of Ni and 12 of 44 of Ir, against 4% of all others.", "At Ni1, Ni2, Ni3, Ni4, Ni5, Ni6, Ni7 and Sn, a coarser mesh of k-points may change the gradient by up to a quarter, or by 0.04 × 10²¹ V/m² where it is small.", "Where the asymmetry is near 1, Vzz's sign and axis say little."]}, "run_times": {"this_property": ["Our DFT code, r²SCAN single point with electric field gradients, 2 runs (16 atoms, spin-polarised): 3.5 min (500 k-points) and 9.2 min (1,024 k-points) on 16 vCPUs (Intel Xeon).", "Our DFT code, r²SCAN single point (16 atoms, 1,200 k-points, spin-polarised): 11 min on 16 vCPUs (Intel Xeon).", "Together these used 6.3 vCPU-hours."]}}